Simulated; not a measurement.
{"formula": "CuAu8Ge2", "space_group": "C2/m", "property": "orbital make-up of the electronic states", "method": {"name": "r²SCAN, with Löwdin's projections of the states", "program": "our DFT code", "known_error": "In our tests on 61 crystals, our DFT code and VASP agreed within 0.05 eV on a centre and 1 point on a share nine times in ten, but another choice of orbitals often changes a share by 10 to 60% of itself, and typically moves a centre by 0.1 eV, or by 0.3 for an early metal's d and 0.7 for a metal's p."}, "notes": ["Our DFT code projects the states on free atoms' orbitals, made orthogonal by Löwdin's method, and our own script averages over energy, so counts and shares are approximate.", "A shell's centre is the mean energy of the middle 80% of its filled states, over all its element's atoms, and its marks are the means around their 10% and 90% points. Its count includes its share of the bonds, so a formally empty shell has one too.", "Energies are from the Fermi level, and states are counted down to −12 eV, or −17 for Ge 4s and Ge 4p. A shell may have gaps between its marks, so its centre is a mean and needn't be a level. Weight in a distant band can pull a mark far out, and the centre too.", "Densities of states are of both spins, and are converged to about 5%, except beside narrow peaks and in dips. Those at the Fermi level are averaged over about 0.1 eV, so beside a steep edge they take in its tail.", "These states are calculated without spin–orbit coupling, which would split Au 5d."], "caution": "Some of these results are doubtful; see the notes after them.", "values": {"filled_shells": {"Cu 3d": {"electrons_per_atom": 9.8, "centre_eV": -2.58, "lower_mark_eV": -4.3, "upper_mark_eV": -1.9}, "Au 5d": {"electrons_per_atom": 9.7, "centre_eV": -4.54, "lower_mark_eV": -6.4, "upper_mark_eV": -2.5}, "Ge 4s": {"electrons_per_atom": 1.8, "centre_eV": -8.29, "lower_mark_eV": -11.0, "upper_mark_eV": -1.4}, "Ge 4p": {"electrons_per_atom": 2.9, "centre_eV": -4.33, "lower_mark_eV": -7.5, "upper_mark_eV": -0.7}}, "states_at_the_fermi_level_per_eV_per_atom": 0.31, "mean_states_per_eV_per_atom_in_ranges_from_the_fermi_level": {"−1.5 to 0 eV": 0.34, "−0.3 to 0 eV": 0.32, "0 to 0.3 eV": 0.28, "0 to 1.5 eV": 0.29}, "shares_at_the_fermi_level_percent": {"Ge 4p": 28, "Au 5d": 23, "Ge 4s": 6, "Cu 3d": 3, "the rest": 40}, "states_at_the_fermi_level_per_eV_per_atom_of_its_element": {"Cu 3d": 0.11, "Au 5d": 0.096, "Ge 4s": 0.1, "Ge 4p": 0.48}}, "structure": {"cell": {"a": 8.088, "b": 10.738, "c": 4.924, "beta": 115.7}, "sites": [["Cu", "2a", 0, 0, 0], ["Au", "4g", 0, 0.2774, 0], ["Au", "4i", 0.2811, 0, 0.8656], ["Au", "8j", 0.1924, 0.3669, 0.6223], ["Ge", "4h", 0, 0.1476, 0.5]], "relaxed_in": "r²SCAN", "starting_structure": "a calculated one from the Alexandria database"}, "ground_state": {"method": "r²SCAN", "program": "our DFT code", "energy_above_hull_meV_per_atom": 98, "magnetic_order": "none"}, "notes_on_the_results": {"notes": ["Within 1.5 eV of the Fermi level the density of states, per eV and atom and averaged over about 0.1 eV, is highest (0.47) at the lower end of that range. Within 1.5 eV of the Fermi level it is lowest (0.27) at +0.25 eV.", "The rest of the states lies in shells that aren't named, such as most elements' outer s, or in no orbital, as between the atoms. At the Fermi level it is so large that the named shells are a poor description. Most metals' empty p shells aren't projected on, so their neighbours' counts and shares take in part of that weight."]}, "run_times": {"this_property": ["Our DFT code, r²SCAN single point with density of states (11 atoms, 288 k-points, 1,815-point k-mesh for the density of states): 45 s on 16 vCPUs (AMD EPYC)."]}}